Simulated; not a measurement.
{"formula": "CsCoAcF6", "space_group": "Imma", "property": "relaxed structure and formation energy", "method": {"name": "r²SCAN+U (U = 2.3 eV on Co)", "program": "dft", "known_error": "On oxides and halides with a U in our tests, it missed measured formation enthalpies by 0.03 eV per atom and volumes by 1% on average."}, "notes": ["A learned potential took the relaxation's first steps, and DFT finished it. No distortion of lower symmetry was looked for, except any that an order of spins or orbitals brings, so the crystal may be unstable against one.", "The values with spin–orbit coupling rest on a further run, with no atom moved and the spins started along c. All the others leave it out.", "The hull is built from a list of measured and predicted phases of these elements, in the same method. Most of those were relaxed by a learned potential and then loosely by DFT, which in a few left the potential's cell as it was.", "The energies of the metals with a U, and of O₂, F₂ and Cl₂, each have a shift that is fitted to measured formation enthalpies.", "In our tests on fluorides of Cr and Co, the method favoured the metal's higher valence by about 0.2 eV per metal atom, which bears on the energy above the hull.", "A label such as F1 counts that element's sites, in the structure's order.", "The formation energy is relative to bcc Cs, Co's fitted energy, fcc Ac and F₂'s fitted energy.", "Our list of phases has no other structure of this formula, so none was compared.", "Actinium has no stable isotope, so this crystal is radioactive.", "In our tests on five chlorides and bromides, the gap in r²SCAN with a U was up to 1.5 eV too narrow. We have tested no fluoride, whose gap may be several eV too narrow.", "r²SCAN+U can choose the wrong magnetic order, or give one to a crystal that really has none."], "caution": "Some of these results are doubtful; see the notes after them.", "values": {"formation_energy_eV_per_atom": -3.432, "energy_above_hull_meV_per_atom": 82, "band_gap_eV": 4.04, "gap_is_direct": false, "least_direct_gap_eV": 4.09, "density_g_per_cm3": 5.35, "volume_Å3_per_atom": 18.38, "magnetic_order": "antiferromagnetic", "kind_of_order_is_decided_in_this_method": true, "net_moment_μB_per_formula_unit": 0.0, "formation_energy_with_spin_orbit_eV_per_atom": -3.43, "band_gap_with_spin_orbit_eV": 4.03, "dimensions_of_bonding": 3, "is_polar": false, "nearest_neighbours_Å": {"Co–F": 2.02, "Ac–F": 2.45, "Cs–F": 3.05}, "neighbours": {"Cs": "9 F (1 at 3.05, 4 at 3.08 and 4 at 3.22 Å) [2 more F at 3.84 Å]", "Co": "6 F (4 at 2.02 and 2 at 2.11 Å) [CoF₆ octahedron, angles 78 to 102°]", "Ac": "8 F (2 at 2.45, 4 at 2.50 and 2 at 2.69 Å)", "F1": "2 Co at 2.11 Å (129° apart) and 2 Ac at 2.69 Å", "F2": "2 Ac at 2.45 Å (116° apart) and 1 Cs at 3.05 Å", "F3": "1 Co at 2.02 Å, 1 Ac at 2.50 Å and 2 Cs at 3.08 and 3.22 Å"}, "shortest_distances_of_other_pairs_Å": {"Co–Co": 3.82, "Co–Ac": 3.84, "Cs–Co": 3.96}, "lowest_mixture_of_other_formulas": [{"formula": "CsCoF3", "space_group": "R-3m", "share_of_atoms": 0.556, "formation_energy_eV_per_atom": -2.651, "structure_is_from": "the Materials Project"}, {"formula": "AcF3", "space_group": "P6_3cm", "share_of_atoms": 0.444, "formation_energy_eV_per_atom": -4.593, "structure_is_by_analogy": true}], "energy_above_that_mixture_meV_per_atom": 82}, "structure": {"cell": {"a": 7.639, "b": 8.313, "c": 10.417}, "sites": [["Cs", "4e", 0, 0.25, 0.5833], ["Co", "4c", 0.25, 0.25, 0.25], ["Ac", "4a", 0, 0, 0], ["F", "4e", 0, 0.25, 0.1634], ["F", "4e", 0, 0.25, 0.8761], ["F", "16j", 0.226, 0.0734, 0.3824]], "relaxed_in": "r²SCAN+U (U = 2.3 eV on Co)", "before_relaxation": {"source": "a calculated one from the Alexandria database", "space_group": "Imma", "cell": {"a": 7.78, "b": 8.349, "c": 10.53}, "sites": [["Cs", "4e", 0, 0.25, 0.584], ["Co", "4c", 0.25, 0.25, 0.25], ["Ac", "4a", 0, 0, 0], ["F", "4e", 0, 0.25, 0.1659], ["F", "4e", 0, 0.25, 0.8772], ["F", "16j", 0.2299, 0.0729, 0.383]]}}, "notes_on_the_results": {"notes": ["Through its 6 F, Co shares edges with 4 Ac, and corners with 2 Co (Co–F–Co 129°). Through its 8 F, Ac shares edges with 4 Co and 2 Ac. That count leaves out Cs.", "Occupations of the d shells' natural orbitals, out of 1 for each spin, with U = 2.3 eV on Co: Co, majority 1.00 × 4, 0.99 and minority 1.00 × 2, 0.11, 0.07, 0.03.", "The electrons with a U may settle in several states, and this is the lowest that a search found in this cell.", "The band gap is indirect, from the zone-boundary point k = (0, 0, 1) to Γ. The least direct gap lies at Γ. Here k is in the reciprocal axes of the conventional cell."]}, "run_times": {"relaxation_and_ground_state": ["The learned potential PET-OMat, first guess at the structure, which DFT may not use (18 atoms): 8 s on 4 vCPUs (Intel Xeon).", "r²SCAN+U single point, 9 runs (18 atoms): from 24 s (3×3×3 k-mesh, light settings) to 88 s (3×3×3 k-mesh, spin-polarised) on 4 vCPUs (Intel Xeon), summing to 7.2 min.", "r²SCAN+U single point, 7 runs (spin-polarised): from 23 s (36 atoms, 16 k-points, light settings) to 79 s (18 atoms, 5×5×5 k-mesh) on 16 vCPUs (Intel Xeon), summing to 4.8 min.", "r²SCAN+U search for the lowest filling of the orbitals, 3 runs (18 atoms, 2×2×2 k-mesh, spin-polarised, light settings): 34 s to 12 min each on 4 vCPUs (Intel Xeon), summing to 20 min.", "r²SCAN+U relaxation, 2 runs (18 atoms, 3×3×3 k-mesh, spin-polarised): 86 s (7 steps) and 2.5 min (6 steps) on 16 vCPUs (Intel Xeon).", "r²SCAN+U single point with band energies, 3 runs (18 atoms, spin-polarised): from 37 s (3×3×3 k-mesh, bands at 12 k-points) to 88 s (5×5×5 k-mesh, bands at 78 k-points) on 16 vCPUs (Intel Xeon), summing to 3.0 min.", "r²SCAN+U+SOC single point with band energies (18 atoms, 3×3×3 k-mesh, bands at 12 k-points): 2.0 min on 16 vCPUs (Intel Xeon).", "Together these used 5.5 vCPU-hours."]}}